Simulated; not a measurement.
{"formula": "Na2ZnGe2Se6", "space_group": "I4/mcm", "property": "shifts of the vibrations at Γ with pressure", "method": {"name": "harmonic modes at Γ, from force constants by displacements in r²SCAN+rVV10, in cells with 2% less and more volume, with the shape and atoms relaxed", "program": "The DFT code, with our own scripts for the modes and their slopes", "known_error": "In our tests on 14 insulators without moments, half of 62 measured slopes, all under 10 cm⁻¹ per GPa, were met within 0.4, and nine in ten within 1.1."}, "notes": ["A Grüneisen parameter is −d ln ν/d ln V, and a slope is that times the frequency over the bulk modulus, both at zero pressure and 0 K.", "Under 50 cm⁻¹ neither a Grüneisen parameter nor a slope counts as a value, since a small error in the forces can change them much.", "In our tests, two codes' Grüneisen parameters differed by up to 0.15 for lines above 170 cm⁻¹, and mostly by up to 0.4 for those from 90 to 150, and none under 90 was compared. For a line near 90 cm⁻¹ that pressure softens fast, they were −5.9 and −4.4.", "Polar modes are taken at their transverse frequencies.", "The remaining notes are on the crystal's structure and ground state.", "The gap in r²SCAN+rVV10 is typically 20 to 30% too narrow, by our tests."], "caution": "Some of these results are doubtful; see the notes after them.", "structure": {"cell": {"a": 7.745, "c": 18.72}, "sites": [["Na", "8f", 0, 0, 0.1163], ["Zn", "4b", 0, 0.5, 0.25], ["Ge", "8g", 0, 0.5, 0.0857], ["Se", "8h", 0.164, 0.664, 0], ["Se", "16l", 0.1691, 0.6691, 0.3379]], "relaxed_in": "r²SCAN+rVV10", "starting_structure": "a measured one from the Crystallography Open Database"}, "values": {"highest_mode_slope_cm-1_per_GPa": 2.5, "highest_mode_gruneisen_parameter": 0.17, "least_gruneisen_parameter_of_modes_from_50_cm-1": 0.0, "modes": [{"frequency_cm-1": 36, "symmetry": "Eg", "allowed_in": "Raman", "gruneisen_parameter": null, "slope_cm-1_per_GPa": null, "kinetic_energy_and_motion": "Se 68%"}, {"frequency_cm-1": 44, "symmetry": "A1u", "allowed_in": "neither Raman nor infrared", "gruneisen_parameter": null, "slope_cm-1_per_GPa": null, "kinetic_energy_and_motion": "Na 84%, Se 16%"}, {"frequency_cm-1": 47, "symmetry": "A2g", "allowed_in": "neither Raman nor infrared", "gruneisen_parameter": null, "slope_cm-1_per_GPa": null, "kinetic_energy_and_motion": "Na 75%, Se 25%"}, {"frequency_cm-1": 48, "symmetry": "A2u", "allowed_in": "infrared", "gruneisen_parameter": null, "slope_cm-1_per_GPa": null, "kinetic_energy_and_motion": "Na 91%"}, {"frequency_cm-1": 50, "symmetry": "Eu", "allowed_in": "infrared", "gruneisen_parameter": null, "slope_cm-1_per_GPa": null, "kinetic_energy_and_motion": "Se 73%, Ge 16%"}, {"frequency_cm-1": 58, "symmetry": "Eg", "allowed_in": "Raman", "gruneisen_parameter": 0.8, "slope_cm-1_per_GPa": 2.1, "kinetic_energy_and_motion": "Se 49%, Zn 34%"}, {"frequency_cm-1": 64, "symmetry": "Eu", "allowed_in": "infrared", "gruneisen_parameter": 0.7, "slope_cm-1_per_GPa": 2.1, "kinetic_energy_and_motion": "Se 49%, Zn 27%, Ge 18%"}, {"frequency_cm-1": 64, "symmetry": "B1g", "allowed_in": "Raman", "gruneisen_parameter": 1.2, "slope_cm-1_per_GPa": 3.6, "kinetic_energy_and_motion": "Se 100%"}, {"frequency_cm-1": 72, "symmetry": "B1u", "allowed_in": "neither Raman nor infrared", "gruneisen_parameter": 0.7, "slope_cm-1_per_GPa": 2.4, "kinetic_energy_and_motion": "Se 66%, Ge 34%"}, {"frequency_cm-1": 79, "symmetry": "A2g", "allowed_in": "neither Raman nor infrared", "gruneisen_parameter": 2.5, "slope_cm-1_per_GPa": 9.3, "kinetic_energy_and_motion": "Se 93%"}, {"frequency_cm-1": 81, "symmetry": "B2g", "allowed_in": "Raman", "gruneisen_parameter": 0.5, "slope_cm-1_per_GPa": 1.9, "kinetic_energy_and_motion": "Se 71%, Zn 20%"}, {"frequency_cm-1": 83, "symmetry": "A1g", "allowed_in": "Raman", "gruneisen_parameter": 1.9, "slope_cm-1_per_GPa": 7.5, "kinetic_energy_and_motion": "Na 97%"}, {"frequency_cm-1": 88, "symmetry": "B2u", "allowed_in": "neither Raman nor infrared", "gruneisen_parameter": 0.9, "slope_cm-1_per_GPa": 3.5, "kinetic_energy_and_motion": "Se 100%"}, {"frequency_cm-1": 89, "symmetry": "Eg", "allowed_in": "Raman", "gruneisen_parameter": 0.3, "slope_cm-1_per_GPa": 1.2, "kinetic_energy_and_motion": "Se 49%, Ge 38%"}, {"frequency_cm-1": 94, "symmetry": "Eu", "allowed_in": "infrared", "gruneisen_parameter": 0.5, "slope_cm-1_per_GPa": 2.2, "kinetic_energy_and_motion": "Se 64%, Na 20%"}, {"frequency_cm-1": 100, "symmetry": "B1g", "allowed_in": "Raman", "gruneisen_parameter": 0.8, "slope_cm-1_per_GPa": 3.6, "kinetic_energy_and_motion": "Se 100%"}, {"frequency_cm-1": 108, "symmetry": "Eg", "allowed_in": "Raman", "gruneisen_parameter": 0.1, "slope_cm-1_per_GPa": 0.7, "kinetic_energy_and_motion": "Se 55%, Ge 29%, Na 15%"}, {"frequency_cm-1": 113, "symmetry": "A2g", "allowed_in": "neither Raman nor infrared", "gruneisen_parameter": 1.5, "slope_cm-1_per_GPa": 8.0, "kinetic_energy_and_motion": "Se 82%, Na 18%"}, {"frequency_cm-1": 114, "symmetry": "Eu", "allowed_in": "infrared", "gruneisen_parameter": 0.5, "slope_cm-1_per_GPa": 2.8, "kinetic_energy_and_motion": "Se 77%, Ge 15%"}, {"frequency_cm-1": 114, "symmetry": "A1u", "allowed_in": "neither Raman nor infrared", "gruneisen_parameter": 1.5, "slope_cm-1_per_GPa": 8.1, "kinetic_energy_and_motion": "Se 84%, Na 16%"}, {"frequency_cm-1": 134, "symmetry": "A1g", "allowed_in": "Raman", "gruneisen_parameter": 0.4, "slope_cm-1_per_GPa": 2.4, "kinetic_energy_and_motion": "Se 76%, Ge 24%"}, {"frequency_cm-1": 138, "symmetry": "A2u", "allowed_in": "infrared", "gruneisen_parameter": 0.5, "slope_cm-1_per_GPa": 3.3, "kinetic_energy_and_motion": "Se 73%, Zn 18%"}, {"frequency_cm-1": 147, "symmetry": "Eu", "allowed_in": "infrared", "gruneisen_parameter": 1.5, "slope_cm-1_per_GPa": 10.4, "kinetic_energy_and_motion": "Na 90%"}, {"frequency_cm-1": 148, "symmetry": "Eg", "allowed_in": "Raman", "gruneisen_parameter": 1.6, "slope_cm-1_per_GPa": 11.0, "kinetic_energy_and_motion": "Na 92%"}, {"frequency_cm-1": 157, "symmetry": "B2g", "allowed_in": "Raman", "gruneisen_parameter": 0.0, "slope_cm-1_per_GPa": 0.1, "kinetic_energy_and_motion": "Se 65%, Ge 23%"}, {"frequency_cm-1": 162, "symmetry": "Eu", "allowed_in": "infrared", "gruneisen_parameter": 1.5, "slope_cm-1_per_GPa": 11.7, "kinetic_energy_and_motion": "Na 69%, Se 29%"}, {"frequency_cm-1": 162, "symmetry": "Eg", "allowed_in": "Raman", "gruneisen_parameter": 1.4, "slope_cm-1_per_GPa": 11.0, "kinetic_energy_and_motion": "Na 68%, Se 31%"}, {"frequency_cm-1": 163, "symmetry": "B1u", "allowed_in": "neither Raman nor infrared", "gruneisen_parameter": 0.4, "slope_cm-1_per_GPa": 2.8, "kinetic_energy_and_motion": "Se 100%"}, {"frequency_cm-1": 172, "symmetry": "Eu", "allowed_in": "infrared", "gruneisen_parameter": 0.9, "slope_cm-1_per_GPa": 7.3, "kinetic_energy_and_motion": "Se 57%, Zn 39%; stretches Zn–Se"}, {"frequency_cm-1": 173, "symmetry": "Eg", "allowed_in": "Raman", "gruneisen_parameter": 0.83, "slope_cm-1_per_GPa": 6.7, "kinetic_energy_and_motion": "Se 55%, Zn 43%; stretches Zn–Se"}, {"frequency_cm-1": 180, "symmetry": "A1g", "allowed_in": "Raman", "gruneisen_parameter": 0.39, "slope_cm-1_per_GPa": 3.3, "kinetic_energy_and_motion": "Se 93%"}, {"frequency_cm-1": 194, "symmetry": "A2u", "allowed_in": "infrared", "gruneisen_parameter": 0.08, "slope_cm-1_per_GPa": 0.7, "kinetic_energy_and_motion": "Se 89%"}, {"frequency_cm-1": 199, "symmetry": "B1u", "allowed_in": "neither Raman nor infrared", "gruneisen_parameter": 0.21, "slope_cm-1_per_GPa": 2.0, "kinetic_energy_and_motion": "Se 94%"}, {"frequency_cm-1": 200, "symmetry": "B2g", "allowed_in": "Raman", "gruneisen_parameter": 0.3, "slope_cm-1_per_GPa": 2.8, "kinetic_energy_and_motion": "Se 61%, Zn 35%; stretches Zn–Se"}, {"frequency_cm-1": 205, "symmetry": "A2u", "allowed_in": "infrared", "gruneisen_parameter": 0.5, "slope_cm-1_per_GPa": 4.8, "kinetic_energy_and_motion": "Zn 52%, Se 35%; stretches Zn–Se"}, {"frequency_cm-1": 212, "symmetry": "A1g", "allowed_in": "Raman", "gruneisen_parameter": 0.14, "slope_cm-1_per_GPa": 1.4, "kinetic_energy_and_motion": "Se 100%"}, {"frequency_cm-1": 223, "symmetry": "B2g", "allowed_in": "Raman", "gruneisen_parameter": 0.42, "slope_cm-1_per_GPa": 4.4, "kinetic_energy_and_motion": "Se 69%, Zn 29%; stretches Zn–Se"}, {"frequency_cm-1": 223, "symmetry": "Eg", "allowed_in": "Raman", "gruneisen_parameter": 0.18, "slope_cm-1_per_GPa": 1.9, "kinetic_energy_and_motion": "Ge 52%, Se 48%; stretches Ge–Se"}, {"frequency_cm-1": 278, "symmetry": "B1u", "allowed_in": "neither Raman nor infrared", "gruneisen_parameter": 0.23, "slope_cm-1_per_GPa": 3.0, "kinetic_energy_and_motion": "Ge 60%, Se 40%; stretches Ge–Se"}, {"frequency_cm-1": 281, "symmetry": "Eu", "allowed_in": "infrared", "gruneisen_parameter": 0.04, "slope_cm-1_per_GPa": 0.5, "kinetic_energy_and_motion": "Ge 58%, Se 42%; stretches Ge–Se"}, {"frequency_cm-1": 291, "symmetry": "A2u", "allowed_in": "infrared", "gruneisen_parameter": 0.26, "slope_cm-1_per_GPa": 3.6, "kinetic_energy_and_motion": "Ge 55%, Se 33%; stretches Ge–Se"}, {"frequency_cm-1": 298, "symmetry": "Eg", "allowed_in": "Raman", "gruneisen_parameter": 0.31, "slope_cm-1_per_GPa": 4.3, "kinetic_energy_and_motion": "Ge 57%, Se 39%; stretches Ge–Se"}, {"frequency_cm-1": 298, "symmetry": "Eu", "allowed_in": "infrared", "gruneisen_parameter": 0.28, "slope_cm-1_per_GPa": 3.9, "kinetic_energy_and_motion": "Ge 59%, Se 38%; stretches Ge–Se"}, {"frequency_cm-1": 308, "symmetry": "B2g", "allowed_in": "Raman", "gruneisen_parameter": 0.21, "slope_cm-1_per_GPa": 3.1, "kinetic_energy_and_motion": "Ge 63%, Se 34%; stretches Ge–Se"}, {"frequency_cm-1": 317, "symmetry": "A1g", "allowed_in": "Raman", "gruneisen_parameter": 0.17, "slope_cm-1_per_GPa": 2.5, "kinetic_energy_and_motion": "Ge 70%, Se 29%; stretches Ge–Se"}], "bulk_modulus_GPa": 21, "percent_change_of_axes_for_1_percent_of_volume": {"a": 0.41, "c": 0.18}}, "ground_state": {"method": "r²SCAN+rVV10", "program": "dft", "energy_above_hull_meV_per_atom": 8, "magnetic_order": "none"}, "notes_on_the_results": {"notes": ["In its harmonic spectrum, by frozen waves, a mode at Γ or on the zone's boundary is too soft, beside the calculation's noise, to be sure of its frequency or that it's real."]}, "run_times": {"this_property": ["r²SCAN+rVV10 relaxation in a fixed cell, 5 runs (22 atoms, 75 k-points): from 14 s (1 step) to 29 s (5 steps) on 16 vCPUs (AMD EPYC), summing to 1.8 min.", "r²SCAN+rVV10 finite-difference Γ-point phonons with their ground state, 3 runs (22 atoms, 32 k-points): 2.9 to 4.4 min each on 16 vCPUs, summing to 11 min.", "Together these used 3.5 vCPU-hours."]}}